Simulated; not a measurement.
{"series": "XPS lines: P in place of the Si on the dangling bonds in a stack of SiO₂ on Si(110)", "what_changes": "the site. The atom with the hole differs too, as each member says", "about": "These values are gathered from the members' own records, and the series may have further members that aren't given here. A pair of members is compared in the methods that have both. The methods disagree on it if two put it in opposite orders, each by more than any stated margin, and it's otherwise too close to tell if one is within that margin. Signs are counted likewise. A percentage is null where the mean size is within the margin. Agreement between methods doesn't show that they're right.", "quantities": [{"quantity": "the change that the defect makes in an atom's O 1s binding energy, in eV, with the defect in charge 0", "methods_and_checks": ["XPS binding energies by ΔSCF in VASP 6.6.1, with plane waves to 420 eV and PAW potentials, in the screened hybrid HSE06, the meta-GGA r²SCAN and the GGA PBEsol, each self-consistent. A binding energy is the total energy with one core electron taken from one atom, less the ground state's, with the atoms held. The valence electrons relax about the hole. The hole is spherical and has no spin, and the other core electrons are frozen, so there are no multiplets, spin–orbit splittings, satellites or widths. The structures were relaxed beforehand in our DFT code's HSE06. The runs have the one k-point (¼, ¼, ¼). The electron leaves the cell, and the hole's periodic images are removed by this study's own solution of Komsa and Pasquarello's model, with the layers' calculated optical permittivities. That leaves a lone hole at its nearest interface, with the thick layer on each side going on for ever, and with any layer of under 8.5 Å between them as it is. No layer has free carriers. The defect has the lowest form that a search found near its site, from starts that were built by rule or proposed by learned potentials. It's named as it was built, and its bonds show what it became. Only a few of the added and near atoms have a hole. Most near ones were picked for a bond to an added atom or for the largest change of their potential in our DFT code, so they aren't typical. Each charge has the spin that a search for lower electronic states found in our DFT code, and keeps it with the hole. Of the charges that stayed at the defect, those given are up to three that HSE06 has lowest as the Fermi level crosses the gap of Si, with the one at its top, and the neutral one of a bare O vacancy. None under −4 was tried, and those over +4 only for some impurities and added protons. The defect's own images are removed by that model too, with static permittivities, and its cell is lined up with the clean stack at the far atoms. Each binding energy is calculated as a difference from the same line in a gas, and put on an absolute scale by the measured O 1s at 539.9 eV in H₂O (as given in Huang, J. Chem. Theory Comput., 20, 7990, 2024). A shift uses no measured value. The valence edge of Si is its bulk's, at the layer's middle in the clean stack, in each functional's own bands, and a crystal's includes spin–orbit coupling. Its distance from this cell's last filled level is our DFT code's, with r²SCAN's for PBEsol. A measurement from the Fermi level is higher by that level's height over the edge. Against measurements, this study's HSE06 values (r²SCAN's at metals) were off on average by 0.32 eV (28.4%) in 55 shifts of atoms at interfaces or defects (with the right sign in 50 of the 51 of 0.3 eV or more), 0.33 eV (12.1%) in 16 shifts between layers (with the right sign in 16 of the 16 of 0.3 eV or more) and 0.42 eV (42% of a typical shift of 1 eV) in 38 lines counted from another element's or from a metal's Fermi level. Our marks are 25% with nine right signs in ten for each of the first two groups, and 0.5 eV for the third. By those, the first misses. Without GeO₂'s values, whose miss led us to change Ge's PAW file, the first group was 0.29 eV (26.6%) off, and the first misses. 49 more measured values have no calculated one. A measured peak's assignment to a bonding is itself often inferred, and some were measured on another shell, as Ga's and Ge's 3d. Of the shifts in the first two groups, O's 12 were 0.50 eV (32.1%) off. As a test of the frozen core, HSE06's shifts between gas molecules were set against all-electron ΔSCF in PySCF: O 1s was, on average over 15 shifts, 0.02 eV (1%) off. Each value is one atom's, in one small model, and atoms of one bonding differ by a few tenths of an eV in a glass. The core is frozen but for the hole."], "members": [{"member": "a dangling bond on Si, backed by three O, with P in place of the Si (built at H127 and Si126), 4.3 Å into the amorphous SiO₂ from interface 2: O172, bonded to the added P, with bonds to one P and one Si", "HSE06": -0.01, "r²SCAN": 0.0, "PBEsol": 0.01}, {"member": "a dangling bond on Si, backed by three O, with P in place of the Si (built at H127 and Si126), 4.3 Å into the amorphous SiO₂ from interface 2: O208, bonded to the added P, with bonds to one P and one Si", "HSE06": 0.02, "r²SCAN": 0.04, "PBEsol": 0.04}, {"member": "a dangling bond on Si, backed by two O and one Si, with P in place of the Si (built at H123 and Si122), 1.5 Å into the amorphous SiO₂ from interface 1: O228, bonded to the added P, with bonds to one P and one Si", "HSE06": 0.12, "r²SCAN": 0.14, "PBEsol": 0.14}], "agreement": {"margin": 0.1, "all methods": {"on_each_member's_sign": {"agree": 1, "disagree": 0, "too_close_to_tell": 2}, "on_each_pair's_order": {"agree": 1, "disagree": 0, "too_close_to_tell": 2}}, "r²SCAN against HSE06": {"on_each_member's_sign": {"agree": 1, "disagree": 0, "too_close_to_tell": 2}, "on_each_pair's_order": {"agree": 1, "disagree": 0, "too_close_to_tell": 2}, "mean_difference": 0.0167, "mean_absolute_difference_as_percent_of_the_mean_size": null, "mean_absolute_difference_in_changes_between_members_as_percent_of_their_mean_size": null}, "PBEsol against HSE06": {"on_each_member's_sign": {"agree": 1, "disagree": 0, "too_close_to_tell": 2}, "on_each_pair's_order": {"agree": 1, "disagree": 0, "too_close_to_tell": 2}, "mean_difference": 0.02, "mean_absolute_difference_as_percent_of_the_mean_size": null, "mean_absolute_difference_in_changes_between_members_as_percent_of_their_mean_size": null}}}, {"quantity": "the added atom's P 2p₃/₂ binding energy from the valence edge of Si, in eV, with the defect in charge 0", "methods_and_checks": ["XPS binding energies by ΔSCF in VASP 6.6.1, with plane waves to 420 eV and PAW potentials, in the screened hybrid HSE06, the meta-GGA r²SCAN and the GGA PBEsol, each self-consistent. A binding energy is the total energy with one core electron taken from one atom, less the ground state's, with the atoms held. The valence electrons relax about the hole. The hole is spherical and has no spin, and the other core electrons are frozen, so there are no multiplets, spin–orbit splittings, satellites or widths. The structures were relaxed beforehand in our DFT code's HSE06. The runs have the one k-point (¼, ¼, ¼). The electron leaves the cell, and the hole's periodic images are removed by this study's own solution of Komsa and Pasquarello's model, with the layers' calculated optical permittivities. That leaves a lone hole at its nearest interface, with the thick layer on each side going on for ever, and with any layer of under 8.5 Å between them as it is. No layer has free carriers. The defect has the lowest form that a search found near its site, from starts that were built by rule or proposed by learned potentials. It's named as it was built, and its bonds show what it became. Only a few of the added and near atoms have a hole. Most near ones were picked for a bond to an added atom or for the largest change of their potential in our DFT code, so they aren't typical. Each charge has the spin that a search for lower electronic states found in our DFT code, and keeps it with the hole. Of the charges that stayed at the defect, those given are up to three that HSE06 has lowest as the Fermi level crosses the gap of Si, with the one at its top, and the neutral one of a bare O vacancy. None under −4 was tried, and those over +4 only for some impurities and added protons. The defect's own images are removed by that model too, with static permittivities, and its cell is lined up with the clean stack at the far atoms. Each binding energy is calculated as a difference from the same line in a gas, and put on an absolute scale by the measured P 2p₃/₂ at 136.87 eV in PH₃ (as given in Perry, J. Am. Chem. Soc., 97, 4899, 1975, on an old scale that is probably about 0.2 eV low). A shift uses no measured value. The valence edge of Si is its bulk's, at the layer's middle in the clean stack, in each functional's own bands, and a crystal's includes spin–orbit coupling. Its distance from this cell's last filled level is our DFT code's, with r²SCAN's for PBEsol. A measurement from the Fermi level is higher by that level's height over the edge. Against measurements, this study's HSE06 values (r²SCAN's at metals) were off on average by 0.32 eV (28.4%) in 55 shifts of atoms at interfaces or defects (with the right sign in 50 of the 51 of 0.3 eV or more), 0.33 eV (12.1%) in 16 shifts between layers (with the right sign in 16 of the 16 of 0.3 eV or more) and 0.42 eV (42% of a typical shift of 1 eV) in 38 lines counted from another element's or from a metal's Fermi level. Our marks are 25% with nine right signs in ten for each of the first two groups, and 0.5 eV for the third. By those, the first misses. Without GeO₂'s values, whose miss led us to change Ge's PAW file, the first group was 0.29 eV (26.6%) off, and the first misses. 49 more measured values have no calculated one. A measured peak's assignment to a bonding is itself often inferred, and some were measured on another shell, as Ga's and Ge's 3d. As a test of the frozen core, HSE06's shifts between gas molecules were set against all-electron ΔSCF in PySCF: P 2p was, on average over 2 shifts, 0.44 eV (8%) too large. Each value is one atom's, in one small model, and atoms of one bonding differ by a few tenths of an eV in a glass. The core is frozen but for the hole."], "members": [{"member": "a dangling bond on Si, backed by three O, with P in place of the Si (built at H127 and Si126), 4.3 Å into the amorphous SiO₂ from interface 2: P232, added, with bonds to three O", "HSE06": 132.71, "r²SCAN": 132.88, "PBEsol": 132.83}, {"member": "a dangling bond on Si, backed by two O and one Si, with P in place of the Si (built at H123 and Si122), 1.5 Å into the amorphous SiO₂ from interface 1: P232, added, with bonds to two O and one Si", "HSE06": 130.93, "r²SCAN": 131.12, "PBEsol": 131.19}], "agreement": {"margin": 0.1, "all methods": {"on_each_member's_sign": {"agree": 2, "disagree": 0}, "on_each_pair's_order": {"agree": 1, "disagree": 0}}, "r²SCAN against HSE06": {"on_each_member's_sign": {"agree": 2, "disagree": 0}, "on_each_pair's_order": {"agree": 1, "disagree": 0}, "mean_difference": 0.18, "mean_absolute_difference_as_percent_of_the_mean_size": 0.1, "mean_absolute_difference_in_changes_between_members_as_percent_of_their_mean_size": 1.1}, "PBEsol against HSE06": {"on_each_member's_sign": {"agree": 2, "disagree": 0}, "on_each_pair's_order": {"agree": 1, "disagree": 0}, "mean_difference": 0.19, "mean_absolute_difference_as_percent_of_the_mean_size": 0.1, "mean_absolute_difference_in_changes_between_members_as_percent_of_their_mean_size": 7.9}}}]}